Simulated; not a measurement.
{"step": "SiClI3* → SiI3* + Cl*", "face": "CoSi₂(111)", "about": "Part of a network of reactions for the thermal atomic layer deposition of CoSi2 on itself. The slab was cut from the crystal at rev-vdW-DF2's lattice (a = 5.349 Å), and is 10.7 Å thick, with its lowest 50% of atoms held and Si outermost. In rev-vdW-DF2 it had the lowest surface energy of 18 endings of 9 low-index faces that aren't polar, each in its smallest cell, at chemical potentials midway between those of the film's equilibria with its two neighbouring solids. In rev-vdW-DF2's tests of this slab with Cl, CO and an adatom, a finer k-mesh than the energies' moved an energy of adsorption by up to 0.02 eV (1.6%), a wider cell (where the site was the same) by 0.01 eV (1.2%), and more held layers by 0.09 eV (7.5%), where the percentages are of those energies' mean size.", "method": "Plane-wave PAW DFT in our DFT code. rev-vdW-DF2 made the structures and vibrations, from starts that learned potentials proposed, and r²SCAN+rVV10, optB88-vdW and RPBE are single points on those structures. optB88-vdW is close kin to rev-vdW-DF2, so their agreement shows little, and RPBE has no dispersion, so it binds large fragments too weakly. A star marks what is adsorbed. Each fragment is alone in its cell on a clean face, where a film that grows is crowded and rough. Energies are electronic, with no zero-point energy unless they say so. The slab is Co36Si72, with its lowest 54 atoms held, in a cell of 1.12 nm² by 30 Å, with a dipole correction. Its k-mesh is 2×2 shifted for structures and 3×3 shifted for energies, which are extrapolated from a Gaussian smearing of 0.2 eV. Each energy had a search for lower electronic states. rev-vdW-DF2's also tested for a magnet, and the other methods have spin only where it found one. Wavenumbers are with the slab held still, so by the reduced mass the stretch of a bond to one of its atoms is too low, by up to about half where that atom is much the lighter. Reactants and products are each at their lowest found, and apart, from runs that aren't among those timed here. For a metal complex that any cycle doses, a whole silane, H2, O2, O3 and N2O, that is only among the forms in which it lands from the gas. Free molecules and solids were relaxed in rev-vdW-DF2 too, in cells and meshes of their own, and each method has one cutoff for them and the slab. Atoms count as bonded within 1.22 times the sum of their covalent radii plus 0.1 Å, and hollows of different stacking aren't told apart.", "search": "The learned potential PET-MAD began 18 scans and 40 guesses with the bonds half made, and refined the lowest, which it also tried at 24 other places. Another learned potential climbed from 32 copies of the lowest tops. DFT tried 4 of the lowest paths, and a lower one may exist. Moves between sites and conformers are taken to be faster than the step. One calculator jumped between all these structures, which is the likely cause of any warning on its trajectory's energy.", "known_errors": ["Against 15 barriers of small molecules on Ru, Rh, Ir and NiAl, derived from measurements (three are those of functionals that match molecular beams, one of them RPBE), the mean absolute error was 0.41 eV (46% of the mean size) in rev-vdW-DF2, 0.50 (55%) in r²SCAN+rVV10, 0.35 (39%) in optB88-vdW and 0.16 (18%) in RPBE. On average rev-vdW-DF2 put the 7 from the gas 0.56 eV (77%) too low, the 5 splittings on the surface 0.29 eV (31%) too low and the 3 recombinations 0.28 eV (22%) too high. In rev-vdW-DF2, 29 differences between them of over 0.2 eV (0.87 on average) were 58% off, and 86% had the right sign. So rev-vdW-DF2 missed our pass mark (0.2 eV and 25%, with differences under 50% off and 85% right in sign). RPBE met it. Trends between faces are barely tested. No measured case had a halogen, a precursor or a large ligand, or was on Mo or a silicide.", "A random 162 steps were searched again on PET-MAD alone, about three times as hard and from another seed. In rev-vdW-DF2 its top was over 0.1 eV lower (about 14% of a typical barrier) in 24, and that much higher in 11. Only 10 of the lower ones were converged saddles that lead to the products, and those were at most 0.5 eV lower.", "As a test of the program alone, VASP made r²SCAN+rVV10 single points on the same structures for 1099 steps of smaller fragments without spin. Its barriers differed from our DFT code's by a mean 0.004 eV (0.6% of their mean size), and by at most 0.03."], "outcome": "The top is a saddle that was converged on DFT's forces, with a negative curvature along its mode. DFT relaxations from its two sides gave the structures before and after it. Those could stop at 0.05 eV/Å, so either may be a shelf and no true minimum.", "top_above_the_reactants_eV": {"rev-vdW-DF2": 0.86, "r²SCAN+rVV10": 1.05, "optB88-vdW": 0.91, "RPBE": 1.02, "range": "0.19 eV, 20% of their mean size (0.19 eV without RPBE)"}, "top_above_the_free_molecule_eV": {"rev-vdW-DF2": 0.16, "r²SCAN+rVV10": 0.36, "optB88-vdW": 0.08, "RPBE": 1.34, "range": "1.26 eV, 260% of their mean size (0.28 eV without RPBE)", "signs": "agree"}, "reaction_energy_eV": {"rev-vdW-DF2": -1.01, "r²SCAN+rVV10": -1.25, "optB88-vdW": -0.82, "RPBE": -0.62, "range": "0.63 eV, 68% of their mean size (0.43 eV without RPBE)", "signs": "agree"}, "rates": {"about": "By transition-state theory, at kT/h over the highest in free energy of the top and the two sides, with no tunnelling, diffusion or count of equivalent paths. Where two fragments meet, a constant is per site, and is to be multiplied by both coverages. The adsorbate's atoms vibrate harmonically on a rigid slab, with imaginary modes and those under 50 cm⁻¹ raised to that, which understates the entropy of what is loosely bound.", "°C": [200, 300, 400], "forward": {"rev-vdW-DF2_zero_point_change_to_the_top_eV": -0.04, "rev-vdW-DF2_prefactor_over_the_top_at_300_°C_per_s": "1.5e+13", "log10_rate_constant_per_s": {"rev-vdW-DF2": [4.4, 6.0, 7.1], "r²SCAN+rVV10": [2.4, 4.3, 5.7], "optB88-vdW": [3.9, 5.6, 6.7], "RPBE": [2.7, 4.6, 5.9], "range": [2.0, 1.7, 1.4], "range_without_RPBE": [2.0, 1.7, 1.4]}}, "backward": {"rev-vdW-DF2_zero_point_change_to_the_top_eV": -0.02, "rev-vdW-DF2_prefactor_over_the_top_at_300_°C_per_s": "1.7e+13", "log10_rate_constant_per_s": {"rev-vdW-DF2": [-6.5, -3.0, -0.6], "r²SCAN+rVV10": [-11.0, -6.8, -3.8], "optB88-vdW": [-4.9, -1.7, 0.5], "RPBE": [-4.1, -1.0, 1.1], "range": [6.9, 5.8, 4.9], "range_without_RPBE": [6.1, 5.1, 4.3]}}, "from_the_gas": {"about": "Of an ideal gas that is trapped at every collision, and then either leaves or takes this step, on 15 sites a nm².", "collisions_per_site_and_s_at_10_Pa": [3800.0, 3500.0, 3200.0], "log10_chance_per_collision": {"rev-vdW-DF2": [-6.3, -5.8, -5.4], "r²SCAN+rVV10": [-8.4, -7.5, -6.9], "optB88-vdW": [-5.4, -5.1, -4.8], "RPBE": [-18.8, -16.1, -14.2], "range": [13.4, 11.0, 9.4], "range_without_RPBE": [3.0, 2.4, 2.1]}}}, "in_rev-vdW-DF2": {"apart": {"SiClI3*": "no bond to the slab", "Cl*": "Cl to 1 Co and 1 Si", "SiI3*": "I to 1 Si (×3); Si to 1 Co and 3 Si"}, "along_the_path": {"before": {"eV_against_the_top_on_the_structures_mesh": -0.76, "parting_Cl1–Si2_Å": 2.06, "bonded": "no bond to the slab"}, "top": {"eV_against_the_top_on_the_structures_mesh": 0.0, "parting_Cl1–Si2_Å": 2.57, "bonded": "Cl to 1 Si; I to 1 Si"}, "after": {"eV_against_the_top_on_the_structures_mesh": -1.41, "parting_Cl1–Si2_Å": 3.46, "bonded": "Cl to 1 Co and 1 Si; Si to 1 Si; I to 1 Si"}}, "at_the_top": {"bonds_to_the_slab_Å": {"Cl1–Si(s)": [2.29], "I5–Si(s)": [2.87]}, "own_bonds_Å": {"Cl1–Si2": 2.57, "Si2–I3": 2.51, "Si2–I4": 2.55, "Si2–I5": 2.63}, "bader_charge_e": -0.55, "bader_charges_e": {"Cl1": -0.6, "Si2": 1.01, "I3": -0.35, "I4": -0.33, "I5": -0.28}, "work_function_eV": {"clean": 5.15, "with_it": 5.09}, "largest_move_of_a_slab_atom_Å": 0.09, "wavenumbers_cm-1": "101i 12 15 18 27 33 42 52 65 78 102 163 239 286 336", "structure_Å": "Cl1 0.00 0.00 2.02; Si2 -0.74 -1.78 3.72; I3 -0.58 -1.89 6.22; I4 -3.15 -2.19 2.99; I5 0.56 -3.88 2.82; Si(s) -1.03 -0.23 -0.02; Si(s) 0.85 -3.46 -0.01"}}, "notes": ["SiClI3* is taken as it lands from the gas, with no full bond from its Si to the slab. A form with one may be much lower, and may be the one in which it lands on another face.", "In RPBE the reactant lies above the free molecule at this structure, so that method's rates here mean little."], "run_times": ["a search for a fragment's poses with the learned potential PET-MAD (113 atoms): 517 s on 16 vCPUs (AMD EPYC).", "a search for a step's saddles with the learned potential PET-MAD (113 atoms): 3,468 s on 16 vCPUs (Intel Xeon).", "rev-vdW-DF2 search for a saddle and its ends in our DFT code, with the learned potential PET-MAD choosing the steps, 2 runs (113 atoms): 1,475 to 2,832 s each on 16 vCPUs (Intel Xeon).", "rev-vdW-DF2 relaxation of a slab in our DFT code (108 atoms): 32 s on 16 vCPUs (AMD EPYC).", "rev-vdW-DF2 single point on a slab in our DFT code, with a search for lower electronic states, 3 runs (108 to 113 atoms): 27 to 451 s each on 16 vCPUs (AMD EPYC, Intel Xeon).", "r²SCAN+rVV10 single point on a slab in our DFT code, with a search for lower electronic states, 2 runs (108 to 113 atoms): 159 to 196 s each on 16 vCPUs (AMD EPYC).", "optB88-vdW single point on a slab in our DFT code, with a search for lower electronic states, 2 runs (108 to 113 atoms): 43 to 58 s each on 16 vCPUs (AMD EPYC).", "RPBE single point on a slab in our DFT code, with a search for lower electronic states, 2 runs (108 to 113 atoms): 38 to 44 s each on 16 vCPUs (AMD EPYC).", "searches for saddles and their ends with a learned potential, and not DFT (113 atoms): 24 s on one shared H100.", "rev-vdW-DF2 force constants of an adsorbate by finite differences in our DFT code (113 atoms): 514 s on 16 vCPUs (AMD EPYC)."]}